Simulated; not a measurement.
{"property": "core-level binding energies and their shifts (XPS)", "surface": "amorphous InGaZnO₄ with 6.9 OH per nm²", "species": "WF6 (tungsten hexafluoride), adsorbed whole. Its W is bonded to 1 O of the surface; 2 of its F are each bonded to 1 In of the surface. It accepts 2 hydrogen bonds. Within the slab 1 In–O, 1 Zn–O and 1 O–H bonds opened and 1 Ga–O, 1 Zn–O and 1 O–H bonds formed.", "structure_from": "r²SCAN+rVV10 in our DFT code relaxed it, after a search with a learned potential. It's the lowest structure found in which the adsorbate stays whole, and its reactions, which may lead lower, weren't searched for. In that functional it lies at -2.20 eV from the clean slab and the free adsorbate.", "series": ["Core levels after adsorption of compounds of W on amorphous InGaZnO₄ with 6.9 OH per nm², changing the ligands", "Core levels after adsorption of the compounds MF6 on amorphous InGaZnO₄ with 6.9 OH per nm², changing the central atom M", "Core levels after adsorption of WF6 on hydroxylated amorphous oxides, changing the oxide"], "slab": "The slab was cut from a glass that the learned potential PET-MAD-S 1.6 quenched from the melt, and that r²SCAN+rVV10 relaxed to zero stress. Its lower part is held, and carries three split water molecules. That potential placed the water, and annealed the slab, and r²SCAN+rVV10 then chose among several forms. Here its cell has 55 O, 12 Zn, 12 In, 12 Ga, 14 H, W and 6 F in all, on 1.16 nm², which makes 0.86 of the added species per nm². This is one patch of 1.2 nm² of one glass, whose sites differ from each other and from other patches'. The clean face is metastable, as a rearranged form of a slab of 105 atoms lies about 0.4 eV lower in r²SCAN+rVV10.", "definition": "A binding energy is the energy that takes one electron out of that atom's core shell, with the other electrons relaxed and the nuclei held, as in the main line of an X-ray photoelectron spectrum (XPS). It counts from the clean face's vacuum level, with the substrate's own lines held where they are on the clean face, as spectra are aligned in practice. A measured spectrum counts from the sample's Fermi level, and so lies several eV lower, so it's the distances between the lines here, the substrate's included, that compare with one. A shift is this line less the other, so that a positive one is a higher binding energy. Its initial-state part is the change in the depth of the shell's Kohn–Sham level without a hole, and its final-state part is the rest, which is negative where the hole is better screened. Satellites, multiplets and vibrations are left out.", "method": "Plane-wave PAW DFT in VASP 6.6.1, in r²SCAN, HSE06 and PBEsol, all on that one structure, with a cutoff of 450 eV, real-space projectors, Gaussian smearing of 0.05 eV, the Γ point, and the Coulomb kernel cut off across the vacuum. The PAW files are O, Zn, In_d, Ga_d, H, W_sv_GW and F. Each energy is the difference of two self-consistent total energies, with and without the hole (ΔSCF). The hole is spherical and has no spin, and the rest of the core is frozen. The runs have no spin. The electron leaves the slab. Our own classical correction turns the thin slab, with a hole in every cell, into a thick solid with one hole. It treats the hole as a charge in a layered dielectric (after Komsa and Pasquarello, Phys. Rev. Lett. 110, 095505, 2013), whose permittivity is the slab's own answer to a field in r²SCAN. With a hole the bands' fillings are held, with few or no empty bands, so VASP's warnings of too few bands and of their order are expected. The energy is minimised until a step gains under 3 meV, or for at most 16 steps (twice, if those still gain over 30), in PBEsol from the ground state's orbitals, and then in each other functional from the last one's. That aims at the state which grows out of the ground state, though where the hole pulls an empty level down, electrons can drift into it. Charges are Bader's, from critic2, and count the hole's own. They're only a rough guide to a shift, since a hole makes its atom's basin swell, and the border between two atoms of one element moves easily. So a species' gain of Bader electrons overstates what the hole draws from the slab, most of all where its atom is bonded to the surface. A bond here is a distance within about 0.4 Å of the sum of two covalent radii.", "scale": "The calculation gives only differences, so each functional is made to match one measured line of each element, which no shift depends on: W 4f7/2 at 31.4 eV from the Fermi level in tungsten (as given by the X-Ray Data Booklet), with HSE06 made to match r²SCAN on a smaller cell of it; F 1s at 694.31 eV in HF gas (as given by Beach, 1985); In 3d5/2 at 443.9 eV from the Fermi level in indium (as given by the X-Ray Data Booklet), with HSE06 made to match r²SCAN on InMe3 gas instead; O 1s at 539.9 eV in H2O gas (as given by Ozaki et al., 2016); Zn 2p3/2 at 1021.8 eV from the Fermi level in zinc (as given by the X-Ray Data Booklet), with HSE06 made to match r²SCAN on ZnMe2 gas instead; Ga 2p3/2 at 1116.4 eV from the Fermi level in gallium (as given by the X-Ray Data Booklet), with HSE06 made to match r²SCAN on GaMe3 gas instead. ", "known_errors": "Our lab check was on OH, water and small molecules on oxides, half of them on TiO₂. r²SCAN missed 14 measured shifts between two lines of one element in one sample by 0.30 eV on average, or 11% of their mean size (HSE06 by 0.31 eV and PBEsol by 0.29 eV), and by 1.1 at most, and had the right sign in 14 of the 14 of 0.2 eV or more. It missed 4 distances between lines of unlike elements by 0.34 eV on average, or 0.16% (HSE06 by 0.26 eV and PBEsol by 0.53 eV), and by 0.5 at most. That met our own marks. It had no case like this one, with such a species on this sort of substrate, so these values' errors may be larger. A transition metal's own line in a compound is less sure: r²SCAN missed 6 measured shifts of Ti, Cr, Fe and Co between gases by 0.45 eV on average, or 18% (HSE06 by 0.30 eV). The scale of W, In, Zn and Ga is set in a metallic crystal, and carries over to other materials less well. On such scales r²SCAN's binding energies of gases were off from measurements by -0.1 to +0.1 eV for Sn, -1.2 to -0.3 eV for Ti, -1.1 to -0.3 eV for Cr, +0.3 to +0.4 eV for Fe and +0.2 to +0.9 eV for Co (at most 0.3%), and no other element was tested. A distance between such a line and another element's has that error too, and shifts between like compounds should be surer. On the molecules by which we chose the PAW files, r²SCAN's shifts differed on average from those of all-electron PySCF, whose whole core relaxes, by 0.07 eV for W (1%; 4 molecules; 0.03 eV in the final-state part alone), 0.03 eV for F (3%; 8 molecules; 0.01 eV in the final-state part alone), 0.04 eV for In (2%; 3 molecules; 0.08 eV in the final-state part alone), 0.03 eV for O (2%; 8 molecules; 0.05 eV in the final-state part alone), 0.14 eV for Zn (6%; 3 molecules; 0.29 eV in the final-state part alone) and 0.04 eV for Ga (2%; 4 molecules; 0.29 eV in the final-state part alone). In tests on a few insulators and semiconductors, a line moved by 0.03 eV on average and 0.16 at most with the holes twice as far apart, at the same coverage (21 holes, in PBEsol); by 0.03 eV on average and 0.10 at most with a thicker slab (9 holes, in PBEsol); by 0.01 eV on average and 0.08 at most with a finer k-mesh (15 holes, in PBEsol); by 0.03 eV on average and 0.13 at most with a cutoff of 600 eV and exact projectors (9 holes, in r²SCAN). Between our thin slabs of one compound, the distance of the substrate's own lines from each other varies by up to about 0.4 eV (0.7 in SrTiO₃). No shift of a surface species from a free molecule was checked against measurements, and such a one also has the error of the face's vacuum level. The lines are for this coverage, and include the field of the species in the other cells. In three PBEsol tests outside metals, a quarter of the coverage moved a line by 0.14 to 0.37 eV, or 14 to 27% of the species' change to the vacuum level. A line also depends on its structure: bonds 0.02 Å shorter moved one molecule's Hf 4f by 0.22 eV.", "not_calculated": "The lines of 1 further sort of atom in or beside the species.", "substrate": {"about": "Its own lines are of a hole on one atom near the clean slab's middle, which is only 5 Å under its outermost atoms, moved by their initial-state shifts to the mean of that element's atoms there.", "binding_energy_eV": {"In 3d5/2": {"r²SCAN": 448.97, "HSE06": 449.05, "PBEsol": 448.82}, "Ga 2p3/2": {"r²SCAN": 1121.72, "HSE06": 1121.84, "PBEsol": 1121.49}, "Zn 2p3/2": {"r²SCAN": 1025.85, "HSE06": 1025.97, "PBEsol": 1025.75}, "O 1s": {"r²SCAN": 534.55, "HSE06": 534.54, "PBEsol": 534.64}}, "standard_deviation_of_those_atoms'_levels_in_r²SCAN_eV": {"In": 0.35, "Ga": 0.36, "Zn": 0.21, "O": 0.43}, "electronic_permittivity_in_the_slab's_middle_in_r²SCAN": 4.0, "change_of_the_vacuum_level_from_the_clean_face's_in_r²SCAN_eV": 1.14}, "lines": [{"line": "W 4f7/2", "atom": "W1", "which_is": "W in WF6, bonded to 6 F, and to O of the surface", "atoms_like_it_with_itself": 1, "bond_lengths_ang": {"F": [1.85, 1.88, 1.92, 1.94, 2.03, 2.06], "surface O": [1.78]}, "height_over_the_clean_face's_outermost_heavy_atom_ang": 1.1, "doubt": "Its energy was slow to settle, probably as electrons drifted into a level that the hole pulls down. So every functional's value may include some or all of that transfer, and a measured line may be split, or lie higher. The functionals differ by over 1 eV, which is far more than usual.", "binding_energy_eV": {"r²SCAN": 41.61, "HSE06": 42.28, "PBEsol": 41.04}, "shifts": [{"from": "free WF6's W bonded to 6 F", "eV": {"r²SCAN": -4.26, "HSE06": -4.17, "PBEsol": -4.14}, "initial-state_part_in_r²SCAN_eV": -2.19, "final-state_part_in_r²SCAN_eV": -2.07}], "in_r²SCAN": {"bader_charge_without_and_with_the_hole_e": [3.31, 3.12], "species'_gain_of_bader_electrons_with_the_hole": 0.59, "correction_for_the_hole's_images_already_included_eV": 2.86}}, {"line": "F 1s", "atom": "F2", "which_is": "F in WF6, bonded to W, and to In of the surface", "atoms_like_it_with_itself": 2, "bond_lengths_ang": {"W": [2.06], "surface In": [2.2]}, "height_over_the_clean_face's_outermost_heavy_atom_ang": 0.2, "binding_energy_eV": {"r²SCAN": 689.79, "HSE06": 689.83, "PBEsol": 689.68}, "shifts": [{"from": "free WF6's F bonded to W", "eV": {"r²SCAN": -3.6, "HSE06": -3.63, "PBEsol": -3.66}, "initial-state_part_in_r²SCAN_eV": -2.36, "final-state_part_in_r²SCAN_eV": -1.24}], "in_r²SCAN": {"bader_charge_without_and_with_the_hole_e": [-0.71, -0.02], "species'_gain_of_bader_electrons_with_the_hole": 0.19, "range_of_the_like_atoms'_initial-state_shifts_from_this_one_eV": [0.0, 0.16], "correction_for_the_hole's_images_already_included_eV": 2.9}}, {"line": "F 1s", "atom": "F3", "which_is": "F in WF6, bonded to W", "atoms_like_it_with_itself": 4, "bond_lengths_ang": {"W": [1.92]}, "hydrogen_bonds": ["accepted from O, 2.15 Å from the H"], "height_over_the_clean_face's_outermost_heavy_atom_ang": 0.9, "binding_energy_eV": {"r²SCAN": 689.85, "HSE06": 689.92, "PBEsol": 689.79}, "shifts": [{"from": "free WF6's F bonded to W", "eV": {"r²SCAN": -3.55, "HSE06": -3.53, "PBEsol": -3.55}, "initial-state_part_in_r²SCAN_eV": -2.42, "final-state_part_in_r²SCAN_eV": -1.13}], "in_r²SCAN": {"bader_charge_without_and_with_the_hole_e": [-0.65, 0.03], "species'_gain_of_bader_electrons_with_the_hole": 0.21, "range_of_the_like_atoms'_initial-state_shifts_from_this_one_eV": [-0.11, 0.12], "correction_for_the_hole's_images_already_included_eV": 3.0}}, {"line": "In 3d5/2", "atom": "In4", "which_is": "surface In bonded to 4 O, and to 2 F of the species", "atoms_like_it_with_itself": 1, "bond_lengths_ang": {"O": [2.03, 2.1, 2.18, 2.23], "species F": [2.2, 2.28]}, "height_over_the_clean_face's_outermost_heavy_atom_ang": -1.3, "binding_energy_eV": {"r²SCAN": 449.77, "HSE06": 449.9, "PBEsol": 449.58}, "shifts": [{"from": "the substrate's own line", "eV": {"r²SCAN": 0.8, "HSE06": 0.85, "PBEsol": 0.75}, "initial-state_part_in_r²SCAN_eV": 0.43, "final-state_part_in_r²SCAN_eV": 0.37}], "in_r²SCAN": {"bader_charge_without_and_with_the_hole_e": [2.02, 2.47], "correction_for_the_hole's_images_already_included_eV": 2.69}}, {"line": "O 1s", "atom": "O5", "which_is": "surface O bonded to Zn, and to W of the species", "atoms_like_it_with_itself": 1, "bond_lengths_ang": {"Zn": [2.0], "species W": [1.78]}, "height_over_the_clean_face's_outermost_heavy_atom_ang": -0.3, "binding_energy_eV": {"r²SCAN": 536.27, "HSE06": 536.38, "PBEsol": 536.26}, "shifts": [{"from": "the substrate's own line", "eV": {"r²SCAN": 1.72, "HSE06": 1.84, "PBEsol": 1.61}, "initial-state_part_in_r²SCAN_eV": 1.31, "final-state_part_in_r²SCAN_eV": 0.41}], "in_r²SCAN": {"bader_charge_without_and_with_the_hole_e": [-1.06, -0.69], "correction_for_the_hole's_images_already_included_eV": 2.95}}, {"line": "Zn 2p3/2", "atom": "Zn6", "which_is": "surface Zn bonded to 4 O", "atoms_like_it_with_itself": 1, "bond_lengths_ang": {"O": [1.83, 1.94, 2.0, 2.24]}, "height_over_the_clean_face's_outermost_heavy_atom_ang": -1.1, "binding_energy_eV": {"r²SCAN": 1026.93, "HSE06": 1027.09, "PBEsol": 1026.76}, "shifts": [{"from": "the substrate's own line", "eV": {"r²SCAN": 1.08, "HSE06": 1.12, "PBEsol": 1.01}, "initial-state_part_in_r²SCAN_eV": 0.83, "final-state_part_in_r²SCAN_eV": 0.25}], "in_r²SCAN": {"bader_charge_without_and_with_the_hole_e": [1.33, 1.93], "correction_for_the_hole's_images_already_included_eV": 2.74}}, {"line": "O 1s", "atom": "O7", "which_is": "surface O bonded to 2 H and 2 Zn", "atoms_like_it_with_itself": 1, "bond_lengths_ang": {"H": [0.99, 1.01], "Zn": [2.1, 2.24]}, "hydrogen_bonds": ["donated to O, 1.66 Å from the H", "donated to F, 1.67 Å from the H"], "height_over_the_clean_face's_outermost_heavy_atom_ang": -0.1, "binding_energy_eV": {"r²SCAN": 538.55, "HSE06": 538.61, "PBEsol": 538.38}, "shifts": [{"from": "the substrate's own line", "eV": {"r²SCAN": 4.0, "HSE06": 4.07, "PBEsol": 3.74}, "initial-state_part_in_r²SCAN_eV": 2.27, "final-state_part_in_r²SCAN_eV": 1.73}], "in_r²SCAN": {"bader_charge_without_and_with_the_hole_e": [null, null], "correction_for_the_hole's_images_already_included_eV": 2.85}}], "agreement_of_the_functionals": {"shifts_whose_sign_they_agree_on": 7, "shifts_whose_sign_they_disagree_on": 0, "their_mean_span": "0.14 eV, or 5% of the shifts' mean size"}, "clean_face's_top_atoms'_binding_energies_in_r²SCAN_eV": ["O bonded to H, Ga and In, 2.7 Å deep: 535.99", "O bonded to H, Ga and In, 0.3 Å deep: 537.20", "Zn bonded to 4 O, 1.8 Å deep: 1026.25", "In bonded to 5 O, 1.4 Å deep: 449.67", "O bonded to H and Ga, 0.0 Å deep: 536.09", "O bonded to H and Ga, 0.4 Å deep: 536.46", "O bonded to H and 2 Zn, 1.8 Å deep: 536.45", "O bonded to H, In and Zn, 0.5 Å deep: 535.83"], "structure": {"about": "In Å, with z along the outward normal. The atoms with lines are numbered, and the rest of the species and the slab's nearest atoms follow.", "cell_ang": [[10.829, 0.0, 0.0], [0.318, 10.751, 0.0], [0.0, 0.0, 24.0]], "atoms": ["W1 0.00 0.00 0.00", "F2 -0.99 1.61 -0.83", "F3 1.66 -0.94 -0.19", "In4 0.13 2.70 -2.38", "O5 -0.69 -0.96 -1.34", "Zn6 -2.00 -2.24 -2.14", "O7 -3.39 -0.78 -1.17", "F 0.00 -1.23 1.39", "F 0.57 1.34 1.19", "F 1.20 1.03 -1.26", "F -1.80 0.09 0.73", "H -2.95 -0.43 -0.36", "H -4.35 -1.04 -0.99", "O -2.47 -3.97 -1.77", "O -1.98 -1.15 -3.74", "O -0.03 1.29 -3.82", "Zn -3.16 0.31 -2.95", "O -0.57 4.43 -1.41", "H 1.40 -2.01 -2.03", "O 2.18 3.42 -2.31", "O -0.50 4.06 -4.04", "Zn 0.00 -0.58 -3.57", "H 2.64 3.15 -1.51", "O -5.86 -1.64 -1.34", "O 1.07 -2.13 -2.93", "H -6.60 -1.16 -0.97", "H 0.37 7.24 -3.35", "H -1.07 4.40 -0.58", "O -0.24 6.63 -3.82", "O -2.72 2.11 -3.14", "O -4.47 -2.95 -3.61", "O -4.95 0.05 -3.61", "Ga -4.23 -4.29 -2.36", "Ga -1.33 5.38 -2.88", "Ga -5.63 -1.57 -3.16"]}, "run_times": ["the ground state of a slab in VASP, in PBEsol and then r²SCAN and then HSE06, with its answer to a field (112 atoms): 1,763 s on 16 vCPUs (Intel Xeon).", "a core hole of a slab in VASP, in PBEsol and then r²SCAN and then HSE06, 7 runs (112 atoms): 1,164 to 1,729 s each on 16 vCPUs (AMD EPYC, Intel Xeon)."]}